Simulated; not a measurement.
{"formula": "La6AuAs5", "space_group": "C2/m", "property": "plasma frequency and Fermi velocity", "method": {"name": "r²SCAN+rVV10", "program": "The DFT code and BoltzTraP2 26.3.1", "known_error": "In our tests on 28 metals, its plasma frequencies missed the measured ones by 13% in the median and were mostly too high, most of all in the magnets Fe and FeSn, at 1.7 and 2.6 times the measured."}, "notes": ["BoltzTraP2 interpolated the bands from 476 irreducible k-points. The sums over the Fermi surface are at 300 K, without spin–orbit coupling. The plasma frequency is Drude's, unscreened. All electrons are taken to have one mean free path λ, which isn't calculated. Correlations that make electrons heavier are left out."], "values": {"plasma_frequency_eV": 1.71, "rms_fermi_velocity_1e5_m_per_s": 2.66, "resistivity_times_mean_free_path_1e-16_ohm_m2": 47.9, "lowest_plasma_frequency_eV": 1.48, "highest_plasma_frequency_eV": 1.88, "resistivity_times_mean_free_path_along_best_axis_1e-16_ohm_m2": 42.3, "resistivity_times_mean_free_path_along_worst_axis_1e-16_ohm_m2": 58.1}, "structure": {"cell": {"a": 7.559, "b": 13.072, "c": 7.567, "beta": 109.36}, "sites": [["La", "4i", 0.2596, 0, 0.7421], ["La", "8j", 0.2412, 0.3269, 0.7448], ["Au", "2a", 0, 0, 0], ["As", "2d", 0, 0.5, 0.5], ["As", "4g", 0, 0.3332, 0], ["As", "4h", 0, 0.1654, 0.5]], "relaxed_in": "r²SCAN+rVV10", "starting_structure": "a calculated one from the Alexandria database"}, "ground_state": {"method": "r²SCAN+rVV10", "program": "dft", "energy_above_hull_meV_per_atom": 43, "magnetic_order": "none"}, "notes_on_the_results": {"notes": ["The plasma frequency is 1.88 eV along b, 1.73 at 6° from [10−1] and 1.48 at 6° from [101], with a root mean square of 1.71. On their own k-mesh, these sums have 0.46 states per eV and atom at the Fermi level.", "The resistivity times λ is 42.3 × 10⁻¹⁶ Ω m² along b, 45.8 at 5° from [10−1] and 58.1 at 5° from [101], with a harmonic mean of 47.9."]}, "run_times": {"this_property": ["r²SCAN+rVV10 single point with band energies, 5 runs (12 atoms, 135 k-points): from 18 s (bands at 68 k-points) to 45 s (bands at 476 k-points) on 16 vCPUs (AMD EPYC), summing to 3.0 min.", "BoltzTraP2, band interpolation and Boltzmann transport, 3 runs (12 atoms, 4 bands): from 4 s (68 irreducible k-points) to 4 s (476 irreducible k-points) on 4 vCPUs (AMD EPYC), summing to 12 s.", "Together these used 48 vCPU-minutes."]}}